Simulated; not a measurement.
{"formula": "Sc8FeAg2", "space_group": "C2/m", "property": "relaxed structure and formation energy", "method": {"name": "r²SCAN", "program": "dft", "known_error": "On magnetic metals in our tests, it missed measured formation enthalpies by 0.08 eV per atom and volumes by 2% on average. Its competing phases and elements may have used any of our builds. Put on one zero, their energies agreed within 0.13 meV per atom in nine of ten, but about one magnetic run in fifty ended in another state."}, "notes": ["A learned potential took the relaxation's first steps, and DFT finished it. No distortion of lower symmetry was looked for, except any that an order of spins or orbitals brings, so the crystal may be unstable against one.", "The hull is built from a list of measured and predicted phases of these elements, in the same method. Most of those were relaxed by a learned potential and then loosely by DFT, which in a few left the potential's cell as it was.", "In our tests the cohesive energies of 22 transition metals missed by 0.4 eV per atom on average, and a compound carries its elements' errors in proportion.", "The states at the Fermi level are averaged over about 0.1 eV.", "A label such as Sc1 counts that element's sites, in the structure's order.", "The formation energy is relative to hcp Sc (ferromagnetic in r²SCAN, unlike the real metal; the moments lower that metal by about 40 meV per Sc atom), ferromagnetic bcc Fe and fcc Ag.", "Our list of phases has no other structure of this formula, so none was compared.", "r²SCAN puts the magnetic metals Cr, Fe and Co too low in energy beside many of their compounds, so one that has been made can seem unstable, most of all where that element is among its competing phases. In our tests, the formation energies of CoSb, Co₂P, Zr₂Co, HfCo₂, FeGe, FeSi and Cr₃Si lay about 0.1 to 0.2 eV per atom above measured ones, but those of Pt's alloys with Cr or Fe (CrPt₃, FePt, FePt₃ and Fe₃Pt) lay about as far below.", "r²SCAN can give a metal moments that are too large, or that the real one lacks, and can choose the wrong order."], "caution": "Some of these results are doubtful; see the notes after them.", "structure": {"cell": {"a": 15.88, "b": 4.891, "c": 6.382, "beta": 109.68}, "sites": [["Sc", "4i", 0.094, 0, 0.4246], ["Sc", "4i", 0.1577, 0, 0.957], ["Sc", "4i", 0.3055, 0, 0.7141], ["Sc", "4i", 0.475, 0, 0.205], ["Fe", "2a", 0, 0, 0], ["Ag", "4i", 0.3179, 0, 0.301]], "relaxed_in": "r²SCAN", "before_relaxation": {"source": "a calculated one from the Alexandria database", "space_group": "C2/m", "cell": {"a": 15.85, "b": 4.896, "c": 6.397, "beta": 109.74}, "sites": [["Sc", "4i", 0.0933, 0, 0.4201], ["Sc", "4i", 0.1554, 0, 0.9545], ["Sc", "4i", 0.3052, 0, 0.7168], ["Sc", "4i", 0.476, 0, 0.205], ["Fe", "2a", 0, 0, 0], ["Ag", "4i", 0.3178, 0, 0.3015]]}}, "values": {"formation_energy_eV_per_atom": -0.1, "energy_above_hull_meV_per_atom": 29, "cohesive_energy_eV_per_atom": 3.97, "band_gap_eV": 0.0, "states_at_fermi_level_per_eV_per_atom": 0.42, "unenhanced_sommerfeld_coefficient_mJ_per_K2_per_mol_of_atoms": 0.99, "density_g_per_cm3": 4.49, "volume_Å3_per_atom": 21.21, "magnetic_order": "antiferromagnetic", "kind_of_order_is_decided_in_this_method": false, "net_moment_μB_per_formula_unit": 0.0, "dimensions_of_bonding": 3, "is_polar": false, "nearest_neighbours_Å": {"Sc–Fe": 2.61, "Sc–Ag": 2.71}, "neighbours": {"Sc1": "1 Fe at 2.62 Å, 2 Ag at 3.06 Å and 8 Sc at 3.12 to 3.46 Å", "Sc2": "1 Fe at 2.61 Å, 3 Ag (1 at 2.74 and 2 at 3.04 Å) and 7 Sc at 3.15 to 3.46 Å", "Sc3": "3 Ag (1 at 2.71 and 2 at 3.11 Å) and 10 Sc at 3.15 to 3.65 Å", "Sc4": "1 Ag at 2.76 Å, 2 Fe at 2.86 Å and 8 Sc at 2.98 to 3.58 Å", "Fe": "8 Sc (2 at 2.61, 2 at 2.62 and 4 at 2.86 Å) [distorted cube]", "Ag": "9 Sc at 2.71 to 3.11 Å"}, "lowest_mixture_of_other_formulas": [{"formula": "Sc2Ag", "space_group": "Fd-3m", "share_of_atoms": 0.545, "formation_energy_eV_per_atom": -0.195, "structure_is_from": "Alexandria"}, {"formula": "Sc", "share_of_atoms": 0.318}, {"formula": "ScFe2", "space_group": "Fd-3m", "share_of_atoms": 0.136, "formation_energy_eV_per_atom": -0.164, "structure_is_from": "the Materials Project"}], "energy_above_that_mixture_meV_per_atom": 29}, "notes_on_the_results": {"notes": ["The magnetic order is undecided, since the lowest states are too close to rank with confidence."]}, "run_times": {"relaxation_and_ground_state": ["The learned potential PET-OMat, first guess at the structure, which DFT may not use (11 atoms): 7 s on 4 vCPUs (AMD EPYC).", "r²SCAN single point, 2 runs (11 atoms): 19 s (200 k-points, light settings) and 29 s (48 k-points, spin-polarised) on 4 vCPUs (AMD EPYC).", "r²SCAN single point, 20 runs (spin-polarised): from 17 s (11 atoms, 200 k-points, light settings) to 2.1 min (44 atoms, 60 k-points, light settings) on 16 vCPUs (AMD EPYC), summing to 15 min.", "r²SCAN relaxation (11 atoms, 200 k-points, spin-polarised, 5 steps): 35 s on 16 vCPUs (AMD EPYC).", "r²SCAN single point with band energies (22 atoms, 240 k-points, bands at 286 k-points, spin-polarised): 4.5 min on 16 vCPUs (AMD EPYC).", "Together these used 5.5 vCPU-hours."]}}